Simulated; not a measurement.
{"what": "Decomposition of SiH2Cl2 in the gas", "formula": "SiH2Cl2", "about": "The first step by which one uncharged molecule falls into two, in the gas, which competes with atomic layer deposition. Routes of several steps, chains of radicals, reactions between molecules and those on surfaces weren't searched, and any of them can be far faster. The molecule is a precursor, a co-reactant or a possible by-product of a cycle that deposits a conductor, and may never have been made. Formulas show which atoms are joined, and no multiple bonds.", "method": {"program": "The DFT code, in Gaussian basis sets, with all electrons and scalar relativity (X2C), but for the values that are marked as in plane waves.", "search": "The learned potential OrbMol-v2 searched each species' shapes, conformers and spins. It also ranked the breaking of every bond outside a ring, and the usual eliminations, in which an atom or group moves through a ring of up to six to another that then leaves. It sought the saddles of up to six with low products. DFT followed the loss of each ligand from a metal, and what the potential found likeliest of the rest. Retro-ene steps, those that break two bonds of a ring, and most within one alkyl group weren't searched.", "structures": "The lowest few forms of each low spin, and the saddles, were relaxed in PBE0-D3(BJ), which also gave the harmonic vibrations. That used x2c-TZVPPall on C and H, and the energies' basis on other atoms.", "energies": "Single points on those structures, each with a search for lower electronic states, in x2c-TZVPPall (quadruple zeta from K on) with added diffuse functions, and with no counterpoise correction. Open shells are unrestricted, and so is a singlet where that lowers it. Each species has the spin that is lowest in ωB97M-V, which is the main method, and a saddle has the molecule's. ωB97M(2) is a double hybrid, which can fail badly for a partly filled d shell.", "CCSD(T)": "On restricted Hartree–Fock orbitals, in x2c-TZVPPall, plus MP2's change on going to x2c-QZVPPall with added diffuse functions. Hf to Hg instead have cc-pwCVTZ-PP and cc-pwCVQZ-PP, with core potentials. The valence is correlated, with any shells just under it. It isn't extrapolated to a complete basis.", "plane_waves": "Four functionals that are used on metals' surfaces are shown for comparison, and enter no rate. They are PAW single points on the same structures and spins, with 10 Å or more between periodic images, and cutoffs centred on 510 or 570 eV. RPBE has no dispersion, and optB88-vdW is close kin to rev-vdW-DF2, so their agreement shows little.", "thermal_terms": "An ideal gas of rigid rotors with unscaled harmonic vibrations, in one conformer. The entropy of modes under about 100 cm⁻¹ is damped by Grimme's formula. All the methods share these terms, and the spin–orbit shift.", "charges_and_bond_orders": "Intrinsic charges come from the DFT code's own form of intrinsic atomic orbitals, and bond orders are Wiberg–Mayer indices in similar orbitals.", "rates": "A channel with a saddle has transition-state theory's rate, with no tunnelling. One without is a rough ceiling, as no path was calculated: the equilibrium constant, times the rate at which its products would rejoin at every collision of hard spheres 5 Å across. That ceiling and kT/h cap every channel. A barrier to rejoining, a change of spin or the need to line up can make the real rate lower by powers of ten. Each is then slowed to 100 Pa of N2 by Lindemann and Hinshelwood's formula, with strong collisions and harmonic states. They're forward rates alone, and an error of 10 kJ/mol changes one 8-fold at 300 °C. The shared entropies' error can be tenfold too, and isn't in the spread."}, "check_against_measurements": "A check on 9 measured activation energies (of β-hydride elimination from alkyls of B, Al and Ga, and of the decay of SiH4, Si2H6 and GeH4) missed its marks, as only 5 gave a saddle in PBE0. With ωB97M-V added for such saddles, 9 of the same cases give one, and ωB97M-V is off by a mean of 10 kJ/mol (6.3%), and most on Si2H6, whose saddle lies under its products. Its changes between like molecules are 83% off, and too few are clear for a verdict. On 36 measured main-group bond enthalpies (nearly all to H, halogens or alkyls, and none of them to Ga or In), ωB97M-V is off by a mean of 10 kJ/mol (3.1%), and passes the marks that were set beforehand. Those had too few cases like this molecule's fastest channel to check it. Against 5 measured rates of silanes' and aluminium alkyls' eliminations at high pressure, the rates were off by a mean factor of 18.1 in ωB97M-V, 19.8 in PBE0-D3(BJ) and 86.0 in r²SCAN-D4. As free-energy barriers, in ωB97M-V, 8 differences between them of over 0.2 eV (0.68 on average) were 29% off, and 100% had the right sign. So ωB97M-V missed our pass mark (tenfold, with differences under 50% off and 85% right in sign). No transition metal's rate was checked, nor the slowing at low pressure.", "searched": {"starts_of_the_molecule": 16, "channels_ranked_by_the_learned_potential": 5, "saddles_sought": 2, "saddles_that_it_found": 2}, "channels": [{"reaction": "SiH2Cl2 → SiHCl + HCl", "how": "Cl and H join and leave the same Si", "products_less_the_molecule": {"enthalpy_at_298_K_kJ_per_mol": {"ωB97M-V": 273.1, "PBE0-D3(BJ)": 285.8, "r²SCAN-D4": 296.5, "ωB97M(2)": 277.6, "CCSD(T)": 276.2}, "agreement": "They agree on its sign, and span 23 kJ/mol, or 9% of ωB97M-V's.", "the_same_in_plane_waves": {"rev-vdW-DF2": 263.7, "r²SCAN+rVV10": 299.2, "optB88-vdW": 266.1, "RPBE": 249.6}, "PBE0-D3(BJ)_entropy_at_298_K_and_1_bar_J_per_mol_K": 151}, "saddle": {"notes": "It's the lowest of 16 tries with the learned potential, refined in PBE0-D3(BJ). It was followed downhill to both sides in PBE0-D3(BJ).", "over_the_molecule": {"enthalpy_at_298_K_kJ_per_mol": {"ωB97M-V": 295.3, "PBE0-D3(BJ)": 280.7, "r²SCAN-D4": 278.3, "ωB97M(2)": 303.0, "CCSD(T)": 299.2}, "agreement": "They agree on its sign, and span 25 kJ/mol, or 8% of ωB97M-V's.", "the_same_in_plane_waves": {"rev-vdW-DF2": 252.3, "r²SCAN+rVV10": 279.2, "optB88-vdW": 257.3, "RPBE": 250.1}, "PBE0-D3(BJ)_entropy_at_298_K_and_1_bar_J_per_mol_K": 21}, "in_PBE0-D3(BJ)": {"imaginary_wavenumber_cm⁻¹": 673, "breaking": [{"bond": "Si–Cl", "length_Å": 2.565, "PBE0_order": 0.57}, {"bond": "Si–H", "length_Å": 1.716, "PBE0_order": 0.47}], "forming": [{"bond": "Cl–H", "length_Å": 1.491, "PBE0_order": 0.47}], "atoms_Å": "Cl 0.000 0.000 0.000; Si -0.265 0.067 -2.550; H -1.715 0.429 -2.449; H 0.387 -0.782 -1.209; Cl 0.599 1.858 -3.074"}}, "forward_rate_at_300_°C": {"log10_per_s_in_100_Pa_of_N2": {"ωB97M-V": -13.3, "PBE0-D3(BJ)": -12.1, "r²SCAN-D4": -12.9, "ωB97M(2)": -14.0, "CCSD(T)": -13.7}, "in_ωB97M-V": {"at_high_pressure": {"log10_per_s": -12.8, "Arrhenius_energy_kJ_per_mol": 299, "log10_of_the_prefactor_per_s": 14.5}, "log10_of_the_share_of_10_Pa_of_this_reactant_that_this_step_alone_would_split_at_equilibrium": -6.5}}}, {"reaction": "SiH2Cl2 → SiCl2 + H2", "how": "H and H join and leave the same Si", "products_less_the_molecule": {"enthalpy_at_298_K_kJ_per_mol": {"ωB97M-V": 140.0, "PBE0-D3(BJ)": 154.7, "r²SCAN-D4": 156.2, "ωB97M(2)": 147.3, "CCSD(T)": 148.8}, "agreement": "They agree on its sign, and span 16 kJ/mol, or 12% of ωB97M-V's.", "the_same_in_plane_waves": {"rev-vdW-DF2": 122.4, "r²SCAN+rVV10": 156.6, "optB88-vdW": 122.7, "RPBE": 117.5}, "PBE0-D3(BJ)_entropy_at_298_K_and_1_bar_J_per_mol_K": 125}, "saddle": {"notes": "It's the lowest of 16 tries with the learned potential, refined in PBE0-D3(BJ). It was followed downhill to both sides in PBE0-D3(BJ).", "over_the_molecule": {"enthalpy_at_298_K_kJ_per_mol": {"ωB97M-V": 306.7, "PBE0-D3(BJ)": 293.6, "r²SCAN-D4": 290.0, "ωB97M(2)": 317.5, "CCSD(T)": 307.5}, "agreement": "They agree on its sign, and span 28 kJ/mol, or 9% of ωB97M-V's.", "the_same_in_plane_waves": {"rev-vdW-DF2": 271.9, "r²SCAN+rVV10": 289.6, "optB88-vdW": 278.1, "RPBE": 271.7}, "PBE0-D3(BJ)_entropy_at_298_K_and_1_bar_J_per_mol_K": 7}, "in_PBE0-D3(BJ)": {"imaginary_wavenumber_cm⁻¹": 1400, "breaking": [{"bond": "Si–H", "length_Å": 1.697, "PBE0_order": 0.76}, {"bond": "Si–H", "length_Å": 1.499, "PBE0_order": 0.7}], "forming": [{"bond": "H–H", "length_Å": 1.194, "PBE0_order": 0.19}], "atoms_Å": "Cl 0.000 0.000 0.000; Si -0.617 0.144 -1.949; H -1.216 -1.101 -2.530; H -0.078 -1.414 -2.348; Cl 0.794 1.071 -3.110"}}, "forward_rate_at_300_°C": {"log10_per_s_in_100_Pa_of_N2": {"ωB97M-V": -14.7, "PBE0-D3(BJ)": -13.5, "r²SCAN-D4": -13.2, "ωB97M(2)": -15.7, "CCSD(T)": -14.8}, "in_ωB97M-V": {"at_high_pressure": {"log10_per_s": -14.5, "Arrhenius_energy_kJ_per_mol": 311, "log10_of_the_prefactor_per_s": 13.8}, "log10_of_the_share_of_10_Pa_of_this_reactant_that_this_step_alone_would_split_at_equilibrium": -1.1}}}, {"reaction": "SiH2Cl2 → SiHCl2 + H", "how": "a covalent bond breaks", "products_less_the_molecule": {"enthalpy_at_298_K_kJ_per_mol": {"ωB97M-V": 385.5, "PBE0-D3(BJ)": 362.4, "r²SCAN-D4": 362.7, "ωB97M(2)": 386.2, "CCSD(T)": 385.7}, "agreement": "They agree on its sign, and span 24 kJ/mol, or 6% of ωB97M-V's.", "the_same_in_plane_waves": {"rev-vdW-DF2": 368.0, "r²SCAN+rVV10": 362.3, "optB88-vdW": 367.7, "RPBE": 346.5}, "PBE0-D3(BJ)_entropy_at_298_K_and_1_bar_J_per_mol_K": 124}, "ceiling_on_the_forward_rate_at_300_°C": {"log10_per_s_in_100_Pa_of_N2": {"ωB97M-V": -20.2, "PBE0-D3(BJ)": -18.3, "r²SCAN-D4": -18.3, "ωB97M(2)": -20.3, "CCSD(T)": -20.2}, "in_ωB97M-V": {"at_high_pressure": {"log10_per_s": -18.0, "Arrhenius_energy_kJ_per_mol": 386, "log10_of_the_prefactor_per_s": 17.2}, "log10_of_the_share_of_10_Pa_of_this_reactant_that_this_step_alone_would_split_at_equilibrium": -12.3}}}, {"reaction": "SiH2Cl2 → SiH2Cl + Cl", "how": "a covalent bond breaks", "products_less_the_molecule": {"enthalpy_at_298_K_kJ_per_mol": {"ωB97M-V": 467.4, "PBE0-D3(BJ)": 451.0, "r²SCAN-D4": 450.1, "ωB97M(2)": 463.3, "CCSD(T)": 456.4}, "agreement": "They agree on its sign, and span 17 kJ/mol, or 4% of ωB97M-V's.", "the_same_in_plane_waves": {"rev-vdW-DF2": 446.8, "r²SCAN+rVV10": 451.6, "optB88-vdW": 442.5, "RPBE": 422.7}, "spin–orbit_shift_within_those_kJ_per_mol (only degenerate radicals' and atoms' first-order lowering)": -3.7, "PBE0-D3(BJ)_entropy_at_298_K_and_1_bar_J_per_mol_K": 140}, "ceiling_on_the_forward_rate_at_300_°C": {"log10_per_s_in_100_Pa_of_N2": {"ωB97M-V": -27.2, "PBE0-D3(BJ)": -25.8, "r²SCAN-D4": -25.8, "ωB97M(2)": -26.9, "CCSD(T)": -26.3}, "in_ωB97M-V": {"at_high_pressure": {"log10_per_s": -25.4, "Arrhenius_energy_kJ_per_mol": 466, "log10_of_the_prefactor_per_s": 17.1}, "log10_of_the_share_of_10_Pa_of_this_reactant_that_this_step_alone_would_split_at_equilibrium": -15.6}}}], "these_channels_together": {"conditions": "10 Pa of the vapour in 100 Pa of N2. In ωB97M-V at 300 °C the fastest is SiH2Cl2 → SiHCl + HCl, which has the rate of its saddle. It's for single molecules, with no oligomer counted.", "fastest_of_them_at_300_°C": "the same in every method", "log10_of_the_forward_rate_per_s": {"100 °C": {"ωB97M-V": -27.6, "PBE0-D3(BJ)": -25.6, "r²SCAN-D4": -26.6, "ωB97M(2)": -28.6, "CCSD(T)": -28.1}, "200 °C": {"ωB97M-V": -18.9, "PBE0-D3(BJ)": -17.4, "r²SCAN-D4": -18.2, "ωB97M(2)": -19.7, "CCSD(T)": -19.3}, "300 °C": {"ωB97M-V": -13.3, "PBE0-D3(BJ)": -12.1, "r²SCAN-D4": -12.7, "ωB97M(2)": -14.0, "CCSD(T)": -13.6}, "400 °C": {"ωB97M-V": -9.4, "PBE0-D3(BJ)": -8.4, "r²SCAN-D4": -8.9, "ωB97M(2)": -10.0, "CCSD(T)": -9.7}}, "spread_across_methods_in_powers_of_ten": {"100 °C": 3.0, "200 °C": 2.3, "300 °C": 1.9, "400 °C": 1.6}, "°C_at_which_the_forward_rate_reaches_0.01_per_s": {"ωB97M-V": 760, "PBE0-D3(BJ)": 715, "r²SCAN-D4": 730, "ωB97M(2)": 785, "CCSD(T)": 770}, "°C_at_which_SiH2Cl2 → SiHCl + HCl_alone_would_split_1%_of_10_Pa_of_its_reactant_at_equilibrium": {"ωB97M-V": 625, "PBE0-D3(BJ)": 665, "r²SCAN-D4": 700, "ωB97M(2)": 640, "CCSD(T)": 635}}, "species": [{"species": "SiH2Cl2", "spin_in_ωB97M-V": "singlet", "in_PBE0-D3(BJ)": {"bond_lengths_Å": {"Si–Cl": [2.04], "Si–H": [1.47]}, "dipole_moment_D": 1.18, "highest_filled_level_eV": -9.12, "orbital_gap_eV": 8.76, "zero_point_energy_kJ_per_mol": 53.5, "entropy_at_298_K_J_per_mol_K": 287, "atoms_Å": "Cl 0.000 0.000 0.000; Si 0.028 -0.459 -1.989; H -1.364 -0.566 -2.462; H 0.794 -1.705 -2.170; Cl 0.955 1.027 -3.039"}}, {"species": "SiHCl2", "spin_in_ωB97M-V": "doublet", "in_PBE0-D3(BJ)": {"bond_lengths_Å": {"Si–Cl": [2.05], "Si–H": [1.49]}, "atoms_Å": "Cl 0.000 0.000 0.000; Si 2.034 0.106 -0.211; H 2.454 1.501 0.092; Cl 2.949 -1.135 1.136"}}, {"species": "H", "spin_in_ωB97M-V": "doublet"}, {"species": "Cl", "spin_in_ωB97M-V": "doublet"}, {"species": "SiH2Cl", "spin_in_ωB97M-V": "doublet", "in_PBE0-D3(BJ)": {"bond_lengths_Å": {"Si–H": [1.49], "Si–Cl": [2.05]}, "atoms_Å": "Si 0.000 0.000 0.000; H 1.045 -0.778 -0.716; H -1.134 -0.870 0.409; Cl 0.838 0.813 1.690"}}, {"species": "HCl", "spin_in_ωB97M-V": "singlet", "in_PBE0-D3(BJ)": {"bond_lengths_Å": {"Cl–H": [1.28]}, "atoms_Å": "Cl 0.000 0.000 0.000; H -1.251 0.157 -0.211"}}, {"species": "SiHCl", "spin_in_ωB97M-V": "singlet", "in_PBE0-D3(BJ)": {"bond_lengths_Å": {"Si–H": [1.53], "Si–Cl": [2.08]}, "atoms_Å": "Si 0.000 0.000 0.000; H 1.231 0.816 0.396; Cl 1.089 -1.656 -0.627"}}, {"species": "SiCl2", "spin_in_ωB97M-V": "singlet", "in_PBE0-D3(BJ)": {"bond_lengths_Å": {"Si–Cl": [2.08]}, "atoms_Å": "Cl 0.000 0.000 0.000; Si 1.859 0.891 -0.262; Cl 1.871 1.216 -2.315"}}, {"species": "H2", "spin_in_ωB97M-V": "singlet", "in_PBE0-D3(BJ)": {"bond_lengths_Å": {"H–H": [0.74]}, "atoms_Å": "H 0.000 0.000 0.000; H -0.017 0.678 -0.309"}}], "relaxed_again_in_plane_waves": {"method": "From the same search, relaxed in rev-vdW-DF2 with the spin held, and with vibrations by finite differences. Its entropy is harmonic, at 1 bar, with softer modes raised to 50 cm⁻¹.", "species": [{"species": "SiH2Cl2", "in_rev-vdW-DF2": {"spin": "singlet", "entropy_at_298_K_J_per_mol_K": 288, "wavenumbers_cm⁻¹_(imaginary_as_negative)": "178 502 559 574 684 840 924 2200 2218"}}]}, "run_times": ["search over shapes, conformers and spins, with the learned potential OrbMol-v2, 7 runs (2 to 5 atoms): 6 to 19 s each on 4 vCPUs (AMD EPYC, Intel Xeon).", "rev-vdW-DF2 relaxations and vibrations in plane waves, in the DFT code (5 atoms): 365 s on 8 vCPUs (AMD EPYC).", "single points in four functionals in plane waves, in the DFT code, 12 runs (1 to 5 atoms): 42 to 276 s each on 8 vCPUs (AMD EPYC).", "PBE0-D3(BJ) relaxations and vibrations, in the DFT code, 9 runs (1 to 5 atoms): 3 to 39 s each on 4 vCPUs (AMD EPYC).", "single points in four functionals, with PBE0's charges and bond orders, in the DFT code, 11 runs (1 to 5 atoms): 4 to 14 s each on 4 vCPUs (AMD EPYC).", "survey of the ways to fall apart, with the learned potential OrbMol-v2 (5 atoms): 16 s on 4 vCPUs (Intel Xeon).", "CCSD(T) in a triple-zeta basis, and MP2 in a quadruple-zeta one, in the DFT code, 3 runs (5 atoms): 6 to 7 s each on 8 vCPUs (AMD EPYC).", "CCSD(T) in a triple-zeta basis, and MP2 in a quadruple-zeta one, in the DFT code, 8 runs (1 to 4 atoms): 2 to 12 s each on 4 vCPUs (AMD EPYC).", "search for a saddle point, with the learned potential OrbMol-v2, 2 runs (5 atoms): 29 to 35 s each on 4 vCPUs (Intel Xeon).", "PBE0-D3(BJ) saddle search and vibrations, in the DFT code, 2 runs (5 atoms): 40 to 44 s each on 4 vCPUs (AMD EPYC)."]}